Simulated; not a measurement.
{"formula": "Co2MnSe4", "space_group": "Fd-3m", "property": "lattice thermal conductivity", "of": {"temperature_K": 300}, "method": {"name": "the phonons' Boltzmann equation with three-phonon, four-phonon and isotope scattering but none by spins, and wave-like tunnelling between branches, on forces from r²SCAN", "program": "The DFT code, phono3py 4.13 and FourPhonon 1.3, with our own scripts for the force constants", "known_error": "In our test of r²SCAN near 300 K on 44 crystals that are bonded in three dimensions, it lay typically 13% above single crystals' measured values and 50% above polycrystals', and one in ten was off by a factor of 2. None of those was a metal or a magnet, or held hydrogen."}, "notes": ["The conductivity is a mean over directions, for the perfect lattice as it is at 0 K, whether or not that survives to this temperature.", "The force constants were fitted to the forces in 44 randomly displaced supercells, with Born charges found by perturbation theory with PBEsol+U, on the crystal as relaxed in that, with a U of 3.32 eV on Co and 3.9 eV on Mn.", "The forces are those of the antiferromagnetic state that was calculated, at 0 K. Heat that the spins carry is left out, and so is their scattering of phonons. That scattering would lower the lattice's part, above all where the spins are disordered. In our test at 300 K, MnF₂, MnO and MnTe, and NiO and Fe₂O₃ with a U, came out at 0.7 to 1.4 times their measured conductivities, but Cr₂O₃ at 3.4 times.", "The strongest bonds set the cubic forces' share, which says little of a loosely held atom.", "The carriers' medians are weighted by the heat that each mode carries, and that of the free path needn't be the product of the other two. These medians follow whichever modes still carry the heat, so more scattering can raise them.", "Branches are counted from the lowest at each wavevector.", "The phonons' mesh has 729 wavevectors, and a listed mode's share of the heat is that of all its equivalent wavevectors together. The modes nearest Γ also stand for the longer waves that the mesh misses, so their shares, and those of the lowest frequencies, depend on the mesh.", "Tunnelling between branches is in the conductivity, and is left out of the shares of the heat and of the medians.", "The crystal is taken as perfectly ordered, and any mixing of its elements on one kind of site, as in a solid solution, would usually lower the conductivity, and greatly if their masses differ widely.", "The heat capacity and the diffusivity too are the vibrations' alone.", "Wavevectors q are in the reciprocal axes of the conventional cell.", "The remaining notes are on the crystal's structure and ground state.", "r²SCAN can choose the wrong magnetic order, or give one to a crystal that really has none."], "caution": "The crystal's structure or ground state is in some doubt; see the notes after the results.", "structure": {"origin_choice": 2, "cell": {"a": 10.179}, "sites": [["Co", "16c", 0, 0, 0], ["Mn", "8b", 0.375, 0.375, 0.375], ["Se", "32e", 0.2349, 0.2349, 0.2349]], "relaxed_in": "r²SCAN", "starting_structure": "a calculated one from the Alexandria database"}, "values": {"conductivity_W_per_m_K": 12, "isotopically_pure_conductivity_W_per_m_K": 13, "conductivity_in_100_nm_grains_W_per_m_K": 5.8, "frequency_below_which_heat_is_carried_in_100_nm_grains_cm-1": {"50%": 65, "90%": 153}, "percent_of_heat_by_the_lowest_three_branches_in_100_nm_grains": 66, "lattice_thermal_diffusivity_mm2_per_s": 5.9, "isochoric_heat_capacity_MJ_per_m3_K": 2.04, "heat_carriers": {"median_free_path_nm": 100, "median_speed_km_per_s": 2.4, "median_lifetime_ps": 42, "percent_of_heat_capacity_that_carries_half_the_heat": 1.1}, "frequency_below_which_heat_is_carried_cm-1": {"50%": 52, "90%": 129}, "percent_of_heat_by_frequency_cm-1": {"0 to 20": 9, "20 to 40": 26, "40 to 60": 28, "60 to 80": 17, "80 to 100": 3, "100 to 120": 5, "120 to 140": 4, "140 to 160": 3, "over 160": 4}, "percent_of_heat_by_branch": {"1": 24, "2": 30, "3": 28, "4": 1, "5": 2, "6": 2, "7 to 42": 12}, "modes_that_carry_the_most_heat": [{"branch": 3, "at": "q = (1/9, 1/9, 1/9)", "equivalent_wavevectors": 8, "frequency_cm-1": 31, "speed_km_per_s": 4.8, "lifetime_ps": 120, "percent_of_heat": 7.4}, {"branch": 3, "at": "q = (1/3, 1/9, 1/9)", "equivalent_wavevectors": 24, "frequency_cm-1": 56, "speed_km_per_s": 4.3, "lifetime_ps": 45, "percent_of_heat": 4.7}, {"branch": 3, "at": "q = (2/9, 0, 0)", "equivalent_wavevectors": 6, "frequency_cm-1": 33, "speed_km_per_s": 4.5, "lifetime_ps": 110, "percent_of_heat": 4.2}, {"branch": 3, "at": "q = (2/9, 2/9, 0)", "equivalent_wavevectors": 12, "frequency_cm-1": 48, "speed_km_per_s": 4.4, "lifetime_ps": 64, "percent_of_heat": 3.8}, {"branch": 2, "at": "q = (1/9, 1/9, 1/9)", "equivalent_wavevectors": 8, "frequency_cm-1": 15, "speed_km_per_s": 2.4, "lifetime_ps": 230, "percent_of_heat": 3.5}, {"branch": 1, "at": "q = (1/9, 1/9, 1/9)", "equivalent_wavevectors": 8, "frequency_cm-1": 15, "speed_km_per_s": 2.4, "lifetime_ps": 230, "percent_of_heat": 3.5}, {"branch": 1, "at": "q = (1/3, 1/9, 1/9)", "equivalent_wavevectors": 24, "frequency_cm-1": 30, "speed_km_per_s": 2.6, "lifetime_ps": 82, "percent_of_heat": 3.1}, {"branch": 2, "at": "q = (1/3, 1/9, 1/9)", "equivalent_wavevectors": 24, "frequency_cm-1": 31, "speed_km_per_s": 2.4, "lifetime_ps": 92, "percent_of_heat": 3.0}], "heat_capacity_weighted_anharmonic_linewidth_percent_of_frequency": 0.48, "cubic_forces_at_classical_thermal_displacements_percent_of_harmonic": 17, "four_phonon_percent_of_heat_carrying_phonons_scattering": 4, "tunnelling_percent_of_conductivity": 2}, "ground_state": {"method": "r²SCAN", "program": "dft", "energy_above_hull_meV_per_atom": 28, "magnetic_order": "antiferromagnetic"}, "notes_on_the_results": {"notes": ["The conductivity would be 4% higher without four-phonon scattering, and 1% lower in the relaxation-time approximation.", "Our own correction for the longest sound waves, which phono3py's mesh samples poorly, gives 11% of the conductivity.", "The grains' walls are taken to scatter every phonon. The conductivity in grains includes 0.19 W/(m K) of tunnelling, which was calculated again with the walls' scattering added to the modes' widths.", "By the fitted force constants, the lowest optical mode at Γ is 107 cm⁻¹, with 74% of its kinetic energy on Se and 26% on Co; and the lowest mode of the waves that double the cell, at L, is 53 cm⁻¹, moving the atoms mostly across the wavevector, with 68% of its kinetic energy on Se and 23% on Co. A mode can be low because its atoms are heavy, so these shares needn't show which atom is held most loosely.", "A separate calculation of its harmonic spectrum, by frozen waves, found no imaginary mode at its own wavevectors.", "The remaining notes are on the crystal's structure and ground state.", "Without a U, the gap in r²SCAN of a compound with moments on an open d shell can be several times too narrow."]}, "run_times": {"this_property": ["Drawing of randomly displaced supercells: 1 s on 4 vCPUs (Intel Xeon).", "r²SCAN single point, 48 runs (spin-polarised): from 30 s (42 atoms, 12 k-points) to 5.3 min (70 atoms, 16 k-points) on 16 vCPUs, summing to 74 min.", "PBEsol+U single point, 2 runs (14 atoms, spin-polarised): 14 s (4×4×4 k-mesh) and 23 s (6×6×6 k-mesh) on 4 vCPUs (AMD EPYC).", "PBEsol+U relaxation (14 atoms, 4×4×4 k-mesh, spin-polarised, 5 steps): 26 s on 4 vCPUs (AMD EPYC).", "PBEsol+U single point with band energies, 4 runs (14 atoms, 6×6×6 k-mesh, spin-polarised): from 24 s (bands at 7 k-points) to 41 s (bands at 32 k-points) on 4 vCPUs (AMD EPYC), summing to 2.0 min.", "PBEsol+U DFPT permittivity and Born charges with their ground state (14 atoms, 5×5×5 k-mesh, further k-points of its own for the field's response, spin-polarised): 54 s on 16 vCPUs (AMD EPYC).", "phono3py and FourPhonon, phonon Boltzmann transport with three-phonon scattering and randomly sampled four-phonon processes, after a fit of force constants to given forces (14 atoms, 729 three-phonon q-points): 83 s on 16 vCPUs (AMD EPYC).", "Together these used 21 vCPU-hours."]}}